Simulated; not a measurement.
{"formula": "Sr2MgBiP", "space_group": "Cmc2_1", "property": "Seebeck coefficient against doping and temperature", "of": {"carriers": "electrons"}, "method": {"name": "Boltzmann equation at a constant relaxation time, on HSE06's bands with spin–orbit coupling, as our own script fitted them to its levels and r²SCAN's", "program": "The DFT code and BoltzTraP2 26.3.1", "known_error": "In our tests on 16 doped crystals with gaps under 1 eV in r²SCAN, it missed 66 measured coefficients by 20 μV/K in the median, and nine in ten by under 70. Our checks add no k-points between the lines that a note describes, so a value can occasionally be off by several times what they show, above all where many bands cross near an edge, as in a supercell."}, "notes": ["Each mass is that of one parabolic band with as many electrons and the same conductivity or Seebeck coefficient.", "The values without an axis are for grains of all orientations side by side.", "While one sign of carrier conducts, the coefficient depends on how the relaxation time changes with energy, and not on its length. The second set of values has scattering in proportion to the density of states, which in doped crystals missed measurements by more, nearly always falling short, and sometimes had the wrong sign.", "Doping only moves the Fermi level in the static crystal's bands, which is crude at 10²¹ per cm³. Phonon drag and polarons are left out, and whether the crystal can be so doped or so heated isn't calculated.", "The remaining notes are on the crystal's structure and ground state.", "Without spin–orbit coupling, the gap in r²SCAN+rVV10 of a compound of Pb, Bi or Po can be far wider than the real one, as it is in PbTe and Bi₂Te₃.", "With spin–orbit coupling a gap in r²SCAN+rVV10 is usually too narrow, so it needn't be nearer the real one than the gap without."], "values": {"net_doping_per_cm3": [1e+18, 1e+19, 1e+20, 1e+21], "seebeck_coefficient_microvolt_per_K": {"300 K": [-387, -198, -61, null], "600 K": [-479, -284, -118, -52], "900 K": [-532, -346, -170, -76]}, "seebeck_coefficient_with_scattering_by_density_of_states_microvolt_per_K": {"300 K": [-340, -156, -34, null], "600 K": [-426, -232, -67, 5], "900 K": [-463, -279, -98, 7]}, "seebeck_coefficient_by_axis_microvolt_per_K": {"a": {"300 K": [-387, -197, -60, null], "600 K": [-477, -282, -115, -45], "900 K": [-529, -340, -163, -65]}, "b": {"300 K": [-388, -199, -62, null], "600 K": [-481, -287, -120, null], "900 K": [-530, -349, -175, null]}, "c": {"300 K": [-389, -200, -63, null], "600 K": [-485, -291, -128, -70], "900 K": [-548, -363, -193, -96]}}, "conductivity_over_relaxation_time_1e18_per_ohm_m_s": {"300 K": [0.082, 0.81, 7.3, null], "600 K": [0.077, 0.76, 7.0, 45], "900 K": [0.072, 0.7, 6.5, 43]}, "conductivity_over_relaxation_time_by_axis_1e18_per_ohm_m_s": {"a": {"300 K": [0.17, 1.7, 15, null], "600 K": [0.16, 1.6, 14, 79], "900 K": [0.15, 1.4, 13, 75]}, "b": {"300 K": [0.035, 0.34, 3.2, null], "600 K": [0.033, 0.33, 3.0, null], "900 K": [0.031, 0.3, 2.8, null]}, "c": {"300 K": [0.04, 0.39, 3.7, null], "600 K": [0.038, 0.38, 3.6, 36], "900 K": [0.038, 0.37, 3.6, 34]}}, "undoped_seebeck_coefficient_microvolt_per_K": {"600 K": -15, "900 K": -52}, "undoped_seebeck_coefficient_with_scattering_by_density_of_states_microvolt_per_K": {"600 K": 186, "900 K": 38}, "undoped_seebeck_coefficient_by_axis_microvolt_per_K": {"a": {"600 K": -100, "900 K": -128}, "b": {"600 K": 213, "900 K": 141}, "c": {"600 K": 58, "900 K": 6}}, "undoped_conductivity_over_relaxation_time_1e18_per_ohm_m_s": {"600 K": 0.00028, "900 K": 0.011}, "undoped_conductivity_over_relaxation_time_by_axis_1e18_per_ohm_m_s": {"a": {"600 K": 0.00055, "900 K": 0.021}, "b": {"600 K": 0.00015, "900 K": 0.0063}, "c": {"600 K": 0.00015, "900 K": 0.0063}}, "undoped_carriers_of_each_sign_per_cm3": {"600 K": 1800000000000000.0, "900 K": 8.4e+16}, "fermi_level_above_the_conduction_band_bottom_eV": {"300 K": [-0.05, 0.02, 0.17, null], "600 K": [-0.16, -0.03, 0.15, 0.5], "900 K": [-0.29, -0.11, 0.11, 0.48]}, "conductivity_mass_in_electron_masses": {"300 K": [0.34, 0.35, 0.38, null], "600 K": [0.37, 0.37, 0.4, 0.63], "900 K": [0.4, 0.4, 0.43, 0.66]}, "seebeck_mass_in_electron_masses": {"300 K": [0.44, 0.44, 0.45, null], "600 K": [0.45, 0.45, 0.48, 0.87], "900 K": [0.48, 0.49, 0.53, 0.88]}, "highest_power_factor_over_relaxation_time_1e10_W_per_m_K2_s": {"300 K": 4.0, "600 K": 13, "900 K": 25}, "doping_at_that_power_factor_per_cm3": {"300 K": 6e+20, "600 K": 6e+20, "900 K": 7e+20}, "seebeck_coefficient_at_that_power_factor_microvolt_per_K": {"300 K": -35, "600 K": -63, "900 K": -87}, "with_a_coefficient_of_at_least_100_microvolt_per_K": {"highest_power_factor_over_relaxation_time_1e10_W_per_m_K2_s": {"300 K": 3.5, "600 K": 9.8, "900 K": 25}, "doping_at_that_power_factor_per_cm3": {"300 K": 2e+19, "600 K": 1e+20, "900 K": 5e+20}, "seebeck_coefficient_at_that_power_factor_microvolt_per_K": {"300 K": -135, "600 K": -101, "900 K": -101}}, "gap_of_these_bands_eV": 0.95}, "structure": {"cell": {"a": 4.61, "b": 17.966, "c": 7.291}, "sites": [["Sr", "4a", 0, 0.0229, 0], ["Sr", "4a", 0, 0.1892, 0.281], ["Mg", "4a", 0, 0.4083, 0.1446], ["Bi", "4a", 0, 0.1749, 0.7556], ["P", "4a", 0, 0.4453, 0.7905]], "relaxed_in": "r²SCAN+rVV10", "starting_structure": "a calculated one from the Open Quantum Materials Database"}, "ground_state": {"method": "r²SCAN+rVV10", "program": "dft", "energy_above_hull_meV_per_atom": 68, "magnetic_order": "none"}, "notes_on_the_results": {"notes": ["The bands are r²SCAN's, corrected by a fit to HSE06's own levels at 42 k-points. Near the edges the fit misses a point that is left out of it by about 3 meV, on average.", "The bands have a gap of 0.95 eV, against a gap of 0.79 eV in r²SCAN with spin–orbit coupling.", "Within 0.3 eV of their bottom, the conduction bands have minima at the zone-boundary point k = (0, 1, 0) (one valley). Here k is in the reciprocal axes of the conventional cell. Valleys with a barrier of under 15 meV between them count as one. Where two bands cross, the interpolation can make the crossing look like a valley.", "The sums count the calculated bands' states within 1.2 eV of the band edges, with BoltzTraP2's limit on the Fermi function's argument (fd._FD_XMAX) set to 60. For the second set, our script finds the mean squared velocity at each energy in bins of 0.005 meV, on up to eight randomly shifted k-meshes.", "BoltzTraP2 interpolated the bands from 297 k-points that symmetry leaves distinct, and misses further points near the edges by about 1 meV. The crystal's lattice planes lie up to 9.0 Å apart, so each k-point near a band edge was put on a line of 16 across the zone, at right angles to those planes. As a check, the sums were repeated with lines of half as many, and with a Fourier series that is smoother from one line to the next, each time with other random shifts. That changes the given tables of Seebeck coefficients and conductivities by 5% or less, with a coefficient's size taken as at least 86 μV/K and at most 500. Any that it changes by over 5%, or doesn't give, is null, as is an axis's coefficient wherever its conductivity is. So is any mass or power factor that rests on one, or itself changes by over 10%, or whose best doping isn't settled.", "At 900 K and light doping, the undoped crystal's own electrons and holes shrink the second set's values. Those values then hang on the gap.", "The undoped values hang on the gap, and the coefficient above all on the assumption that electrons and holes have the same relaxation time. At 600 and 900 K the two sets disagree even in its sign, so the bands alone don't settle it. At 600 and 900 K they hold only for a perfect crystal, since a real one's defects can outnumber so few carriers. At 300 K so few carriers cross the gap that they aren't given.", "A Seebeck coefficient is also null where the Fermi level would lie over 0.5 eV beyond the gap, which wasn't calculated.", "The highest power factor is sought among the dopings of 10¹⁷ to 10²¹ per cm³ that give the coefficient the carriers' own sign, and leave the Fermi level within 0.5 eV of the gap. At 300, 600 and 900 K its coefficient is under 100 μV/K in size, so the carriers' own conduction of heat would leave a poor thermoelectric."]}, "run_times": {"this_property": ["r²SCAN single point, 2 runs (10 atoms): 16 s (36 k-points) and 55 s (160 k-points) on 4 vCPUs (Intel Xeon).", "r²SCAN single point with band energies, 3 runs (10 atoms, 36 k-points): from 21 s (bands at 8 k-points) to 53 s (bands at 62 k-points) on 4 vCPUs (Intel Xeon), summing to 1.9 min.", "r²SCAN+SOC single point with band energies, 5 runs (10 atoms, 36 k-points): from 16 s (bands at 4 k-points) to 77 s (bands at 62 k-points) on 16 vCPUs (Intel Xeon), summing to 3.0 min.", "Gaussian-process model of a hybrid's correction to the bands, 3 runs: 2 to 3 s each on 4 vCPUs (Intel Xeon), summing to 7 s.", "HSE06+SOC single point with band energies, 3 runs (10 atoms, 36 k-points, light settings): from 2.3 min (bands at 9 k-points) to 3.9 min (bands at 12 k-points) on 32 vCPUs (Intel Xeon), summing to 8.7 min.", "r²SCAN+SOC single point with band energies, 2 runs (10 atoms, 36 k-points): 66 s (bands at 98 k-points) and 79 s (bands at 99 k-points) on 16 vCPUs (Intel Xeon).", "BoltzTraP2, band interpolation and Boltzmann transport, 3 runs (10 atoms, 14 bands): from 16 s to 56 s (both of those: 297 irreducible k-points) on 4 vCPUs (AMD EPYC), summing to 1.9 min.", "BoltzTraP2, band interpolation and search for valleys (10 atoms, 14 bands, 106 irreducible k-points): 9 s on 4 vCPUs (AMD EPYC).", "Together these used 6.4 vCPU-hours."]}}